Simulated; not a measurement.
{"fragment": "CH", "formula": "CH", "covered_by": "O*, 6 in the cell, or 5.5 a nm²", "face": "Ir(211)", "about": "Part of a network of reactions for the thermal atomic layer deposition of Ir on itself. The slab was cut from the crystal at rev-vdW-DF2's lattice (a = 3.859 Å), and is 8.5 Å thick, with its lowest 50% of atoms held. It has (111) terraces three atoms wide, between (100) steps. In rev-vdW-DF2's tests of this slab with Cl, CO and an adatom, a finer k-mesh than the energies' moved an energy of adsorption by up to 0.008 eV (0.4%), a wider cell (where the site was the same) by 0.009 eV (0.5%), and more held layers by 0.02 eV (1.2%), where the percentages are of those energies' mean size.", "method": "Plane-wave PAW DFT in our DFT code. rev-vdW-DF2 made the structures and vibrations, from starts that learned potentials proposed, and r²SCAN+rVV10, optB88-vdW and RPBE are single points on those structures. optB88-vdW is close kin to rev-vdW-DF2, so their agreement shows little. RPBE has no dispersion, so it binds large fragments too weakly, to the slab and to each other. A star marks what is adsorbed. Energies are electronic, with no zero-point energy unless they say so. PET-MAD ran with D3 dispersion. The slab is Ir72, with its lowest 36 atoms held, in a cell of 1.09 nm² by 22.5 Å, with a dipole correction. Its k-mesh is 2×2 shifted for structures and 3×3 shifted for energies, which are extrapolated from a Gaussian smearing of 0.2 eV. Each energy had a search for lower electronic states. rev-vdW-DF2's also tested for a magnet, and the other methods have spin only where it found one. In a bond or a structure the slab's atoms are marked (s) and the layer's (l), and z is from the slab's highest atom under the layer alone. Atoms count as bonded within 1.22 times the sum of their covalent radii plus 0.1 Å, and hollows of different stacking aren't told apart. Wavenumbers are with the slab held still, so by the reduced mass the stretch of a bond to one of its atoms is too low, by up to about half where that atom is much the lighter. The layer is held still too, so the stretch of a heavy atom's bond to one of its light atoms can be several times too low. The layer's copies are spectators, and whatever the equation names is added to them. Every structure has that same count, which stay whole on the slab but are arranged anew, and its energy is taken against the layer alone, as its own search arranged it, which needn't be the lowest way. What is added can squeeze the spectators into the rest of a small cell, which can cost more than on a wide face at this coverage. Only a metal atom that is added, bare or in a complex, may bond to spectators, and not if one of its ligands is their like. Any other bond to one counts as another species, and so as another step. Whether such a layer would form, or last at a process's temperature, isn't tested here.", "the_layer_alone_in_rev-vdW-DF2": {"copies_by_their_bonds": {"O to 2 Ir": 4, "O to 3 Ir": 2}}, "known_errors": ["Against 9 binding energies of H, O and small molecules on Ru, Rh and Ir, derived from measurements, the mean absolute error was 0.33 eV (29% of the mean size) in rev-vdW-DF2, 0.49 (43%) in r²SCAN+rVV10, 0.33 (29%) in optB88-vdW and 0.29 (25%) in RPBE. In rev-vdW-DF2, all of them were too strong. RPBE's error is mostly that of NH₃ and two alkanes, which it binds too weakly or not at all. In rev-vdW-DF2, 7 differences between them of over 0.2 eV (0.61 on average) were 25% off, and 100% had the right sign. So rev-vdW-DF2 missed our pass mark (0.2 eV and 25%, with differences under 50% off and 85% right in sign). Trends between faces are barely tested. No measured case had a halogen, a precursor or a large ligand, or was on Mo or a compound.", "That check is of clean faces. Among spectators only two values were checked, water's binding among O on Ru and CO's barrier to burning among O on Rh (with 0.44 of a layer, against the measured 0.5), and the mean absolute error was 0.18 eV (20% of the mean size) in rev-vdW-DF2, 0.33 (37%) in r²SCAN+rVV10, 0.18 (21%) in optB88-vdW and 0.27 (30%) in RPBE. These are too few for a pass.", "A lower arrangement may exist. A fragment that is no step's reactant has seldom had such a start.", "Of 161 random states and tops on covered faces, a search twice as long from another seed found one lower by over 0.1 eV for 29 (18%), by 1.12 eV at most, and only a higher one for 25. It found one for 1 of the 2 that had none.", "In 14 random cases with no spin in the narrower cells, VASP's r²SCAN+rVV10 gave the saddles' heights over their two ends within 0.008 eV of this program's on average (1.0% of their mean size), and 0.04 eV at worst."], "search": "The learned potential PET-MAD relaxed 68 starts, and then 32 changes to the lowest. Some were set aside, as it bonded to a spectator (9 starts); a spectator rose out of contact with the slab (2 starts). Another learned potential relaxed the lowest again. DFT relaxed 5 of the proposed structures.", "reaction": "CH4(g) → CH* + 1.5 H2(g)", "its_energy_eV": {"covered": {"rev-vdW-DF2": 0.62, "r²SCAN+rVV10": 0.68, "optB88-vdW": 0.69, "RPBE": 0.79, "range": "0.17 eV, 24% of their mean size (0.07 eV without RPBE)", "signs": "agree"}, "clean": {"rev-vdW-DF2": 0.45, "r²SCAN+rVV10": 0.45, "optB88-vdW": 0.51, "RPBE": 0.81}}, "rise_from_the_clean_face_eV": {"rev-vdW-DF2": 0.17, "r²SCAN+rVV10": 0.23, "optB88-vdW": 0.18, "RPBE": -0.02, "range": "0.25 eV, 167% of their mean size (0.06 eV without RPBE)", "signs": "too near zero to tell"}, "in_rev-vdW-DF2": {"bonded": "C to 3 Ir", "bonded_on_the_clean_face": "C to 3 Ir", "bonds_to_the_slab_Å": {"C1–Ir(s)": [2.01, 2.01, 2.03]}, "own_bonds_Å": {"C1–H2": 1.1}, "bader_charge_e": -0.26, "bader_charges_e": {"C1": -0.39, "H2": 0.14}, "work_function_eV": {"the_layer_alone": 6.39, "with_it": 6.57}, "wavenumbers_cm-1": "426 431 633 747 794 3012", "to_the_nearest_spectators_Å": ["C1–O(l) 3.66", "C1–O(l) 3.66", "C1–O(l) 4.05"], "structure_Å": "C1 0.00 0.00 0.16; H2 -0.20 -0.24 1.22; Ir(s) -0.76 -0.93 -1.47; Ir(s) -0.41 1.70 -0.82; Ir(s) 1.75 -0.06 -0.82; O(l) -0.95 -3.33 1.34; O(l) -3.07 -1.60 1.34; O(l) 3.36 1.94 1.35"}, "run_times": ["a search for a fragment's layers with the learned potential PET-MAD (94 atoms): 4,144 s on 16 vCPUs (AMD EPYC).", "anneals by molecular dynamics, and relaxations with a learned potential, and not DFT (78 atoms): 86 s on one shared H100.", "relaxations with a learned potential, and not DFT, 2 runs (78 to 80 atoms): 1 s each on one shared H100.", "rev-vdW-DF2 relaxation of a slab in our DFT code, 9 runs (78 to 80 atoms): 64 to 200 s each on 16 vCPUs (AMD EPYC, Intel Xeon).", "rev-vdW-DF2 single point on a slab in our DFT code, with a search for lower electronic states, 4 runs (78 to 80 atoms): 50 to 429 s each on 16 vCPUs (AMD EPYC, Intel Xeon).", "a search for a fragment's poses with the learned potential PET-MAD (74 atoms): 84 s on 16 vCPUs (AMD EPYC).", "a search for a fragment's poses among spectators with the learned potential PET-MAD (80 atoms): 162 s on 16 vCPUs (Intel Xeon).", "r²SCAN+rVV10 single point on a slab in our DFT code, with a search for lower electronic states, 2 runs (78 to 80 atoms): 582 to 697 s each on 16 vCPUs (Intel Xeon).", "optB88-vdW single point on a slab in our DFT code, with a search for lower electronic states, 2 runs (78 to 80 atoms): 55 to 138 s each on 16 vCPUs (AMD EPYC, Intel Xeon).", "RPBE single point on a slab in our DFT code, with a search for lower electronic states, 2 runs (78 to 80 atoms): 50 to 70 s each on 16 vCPUs (AMD EPYC, Intel Xeon).", "rev-vdW-DF2 force constants of an adsorbate by finite differences in our DFT code (80 atoms): 278 s on 16 vCPUs (AMD EPYC)."]}